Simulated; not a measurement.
{"conductor": "WSi2 (C11b)", "space_group": "I4/mmm (139)", "shape": "a free-standing (001) film with both faces ending in Si that, as cut, lies 1.29 Å above the next layer, of W", "atoms_in_the_bare_cut's_repeat": "W8Si16", "nominal_thickness_nm_at_r²SCAN's_lattice": 3.12, "series": ["The (001) films of WSi2 (C11b) with both faces ending in Si that, as cut, lies 1.29 Å above the next layer, of W", "Conductors' bare films of about 3 nm in thickness"], "about": "The ballistic conductance counts the channels that are open along the current, with the atoms at rest. It's the most that this perfect periodic structure could pass, with ideal contacts, and isn't a resistivity: a real line conducts far less once it's longer than a mean free path, and roughness can scatter its surface's states most.", "method": "Plane-wave PAW DFT in VASP, in r²SCAN, PBEsol, RPBE and PBEsol+SOC, at 450 eV, with the datasets Si and W_sv, about 15 Å of vacuum and no dipole correction. The structure is r²SCAN's, and in PBEsol and RPBE it's scaled evenly to that method's own bulk volume, without being relaxed again. PBEsol+SOC adds spin–orbit coupling to PBEsol's converged potential, without further self-consistency. The self-consistent run, which gives the work function, has a Gaussian smearing of 0.06 eV, and k-points that span 60 Å or more. In its fixed potential we took the bands and their slopes at 372 k-points in r²SCAN, on a mesh that is 2 times as fine near the Fermi level. Our own script then continued each level linearly across its cell of that mesh, found the chemical potential at 300 K, and averaged the number of open channels over the electrons' energies. The bulk's values are calculated likewise, along the same direction. The nominal thickness is that of a layer that holds the conductor's atoms at the bulk's mean volume for an atom. The excess energy is at 0 K, over as much of the bulk crystal as its atoms make. 1 fΩ m² is 10⁻¹⁵ Ω m², and one quantum is 77.5 µS.", "structure_found_by": "It's a flat cut through the crystal. It keeps r²SCAN's bulk lattice along its plane, in the shortest repeat. PBEsol relaxed all its atoms, both as cut and from a shaken start with no symmetry. The shaken one ended no lower, to within 8 meV, so r²SCAN then relaxed the other. Longer repeats and other packings weren't searched, so it needn't be the lowest form, and a real film might reconstruct or break up. r²SCAN's relaxation has 0.1 eV of smearing, and k-points that span 40 Å or more. With those it also tried a start with parallel moments and one with mixed signs. No moment of 0.1 μB stayed that lowers the cell by 3 meV, so the final runs start with no spin.", "tests": "Our sums gave free electrons' exact conductance within 1% in one, two and three dimensions, but they can miscount at a node or a small gap, usually upwards, unless the mesh there is very fine. Several metals' bulk conductances are within about 1% of those that a second code, our DFT code, gave by another method, and CoSi's and CuAl2's within 3%. A finer mesh moved most tested bulks' by at most about 1%. In seven films, of Cu, Ru, Mo, NiAl, MoP, CoSi and NbAs, a cutoff of 600 eV, 5 Å more vacuum, denser k-points or a finer mesh for the bands moved r²SCAN's conductance by at most 1.1%, its excess energy by 0.4% and its work function by 0.03 eV (0.7%). ", "lab_check": "The conductance hasn't been checked against measurements. The work functions missed our check, on 24 clean faces of ten elements, in films of 1.5 nm or more, against Derry, Kern and Worth's recommended values (as arXiv:1902.07811 quotes them). On average r²SCAN's were 0.28 eV (5.9%) off, PBEsol's 0.20 eV (4.2%) and RPBE's 0.41 eV (8.7%), mostly too low, where our mark was 5%. Their changes between faces were 38 to 43% off, against a mark of 35%, though about 89% had the right sign.", "results": {"r²SCAN": {"ballistic_conductance_along": {"[010]": {"in_quanta_of_2e2_over_h_per_nm_of_width": 8.01, "per_area_of_the_cross_section_per_fOhm_m2": 0.199, "the_bulk's_per_fOhm_m2": 0.129, "over_the_bulk's": 1.54, "quanta_with_the_chemical_potential_shifted_by_eV": {"-0.2": 11.7, "-0.1": 8.61, "+0.1": 8.34, "+0.2": 8.66}, "conductivity_over_the_bulk's_if_all_states_had_one_lifetime": 1.26}, "[110]": {"in_quanta_of_2e2_over_h_per_nm_of_width": 7.92, "per_area_of_the_cross_section_per_fOhm_m2": 0.197, "the_bulk's_per_fOhm_m2": 0.131, "over_the_bulk's": 1.5, "quanta_with_the_chemical_potential_shifted_by_eV": {"-0.2": 11.2, "-0.1": 8.23, "+0.1": 8.48, "+0.2": 9.13}, "conductivity_over_the_bulk's_if_all_states_had_one_lifetime": 1.26}}, "density_of_states_at_the_chemical_potential_per_eV_and_atom_of_the_conductor": 0.113, "the_bulk's_density_of_states": 0.0638, "work_function_eV": 4.57, "excess_energy_eV_per_atom": 0.144, "excess_energy_per_nominal_surface_J_m2": 2.68}, "PBEsol": {"lengths_scaled_by": 0.9988, "ballistic_conductance_along": {"[010]": {"in_quanta_of_2e2_over_h_per_nm_of_width": 8.69, "per_area_of_the_cross_section_per_fOhm_m2": 0.216, "the_bulk's_per_fOhm_m2": 0.136, "over_the_bulk's": 1.59, "quanta_with_the_chemical_potential_shifted_by_eV": {"-0.2": 12.2, "-0.1": 10.1, "+0.1": 9.37, "+0.2": 11.1}, "conductivity_over_the_bulk's_if_all_states_had_one_lifetime": 1.22}, "[110]": {"in_quanta_of_2e2_over_h_per_nm_of_width": 8.73, "per_area_of_the_cross_section_per_fOhm_m2": 0.217, "the_bulk's_per_fOhm_m2": 0.138, "over_the_bulk's": 1.58, "quanta_with_the_chemical_potential_shifted_by_eV": {"-0.2": 11.5, "-0.1": 9.71, "+0.1": 9.85, "+0.2": 11.8}, "conductivity_over_the_bulk's_if_all_states_had_one_lifetime": 1.22}}, "density_of_states_at_the_chemical_potential_per_eV_and_atom_of_the_conductor": 0.161, "the_bulk's_density_of_states": 0.073, "work_function_eV": 4.53, "excess_energy_eV_per_atom": 0.151, "excess_energy_per_nominal_surface_J_m2": 2.82}, "RPBE": {"lengths_scaled_by": 1.0097, "ballistic_conductance_along": {"[010]": {"in_quanta_of_2e2_over_h_per_nm_of_width": 8.36, "per_area_of_the_cross_section_per_fOhm_m2": 0.206, "the_bulk's_per_fOhm_m2": 0.131, "over_the_bulk's": 1.57, "quanta_with_the_chemical_potential_shifted_by_eV": {"-0.2": 11.9, "-0.1": 9.88, "+0.1": 9.08, "+0.2": 10.8}, "conductivity_over_the_bulk's_if_all_states_had_one_lifetime": 1.2}, "[110]": {"in_quanta_of_2e2_over_h_per_nm_of_width": 8.29, "per_area_of_the_cross_section_per_fOhm_m2": 0.204, "the_bulk's_per_fOhm_m2": 0.133, "over_the_bulk's": 1.53, "quanta_with_the_chemical_potential_shifted_by_eV": {"-0.2": 11.2, "-0.1": 9.37, "+0.1": 9.44, "+0.2": 11.5}, "conductivity_over_the_bulk's_if_all_states_had_one_lifetime": 1.2}}, "density_of_states_at_the_chemical_potential_per_eV_and_atom_of_the_conductor": 0.16, "the_bulk's_density_of_states": 0.0739, "work_function_eV": 4.43, "excess_energy_eV_per_atom": 0.129, "excess_energy_per_nominal_surface_J_m2": 2.36}, "PBEsol+SOC": {"lengths_scaled_by": 0.9988, "ballistic_conductance_along": {"[010]": {"in_quanta_of_2e2_over_h_per_nm_of_width": 8.44, "per_area_of_the_cross_section_per_fOhm_m2": 0.21, "the_bulk's_per_fOhm_m2": 0.131, "over_the_bulk's": 1.6, "quanta_with_the_chemical_potential_shifted_by_eV": {"-0.2": 11.1, "-0.1": 8.14, "+0.1": 9.35, "+0.2": 10.7}, "conductivity_over_the_bulk's_if_all_states_had_one_lifetime": 1.1}, "[110]": {"in_quanta_of_2e2_over_h_per_nm_of_width": 8.41, "per_area_of_the_cross_section_per_fOhm_m2": 0.209, "the_bulk's_per_fOhm_m2": 0.132, "over_the_bulk's": 1.58, "quanta_with_the_chemical_potential_shifted_by_eV": {"-0.2": 10.3, "-0.1": 7.7, "+0.1": 9.77, "+0.2": 11.2}, "conductivity_over_the_bulk's_if_all_states_had_one_lifetime": 1.1}}, "density_of_states_at_the_chemical_potential_per_eV_and_atom_of_the_conductor": 0.206, "the_bulk's_density_of_states": 0.073}}, "agreement_on_the_conductance_per_area": {"[010]": {"range_across_methods_as_percent_of_their_mean": 8, "it_is": "above the bulk's in every method"}, "[110]": {"range_across_methods_as_percent_of_their_mean": 10, "it_is": "above the bulk's in every method"}}, "inside_the_film": {"about": "In r²SCAN. The shares of the conductance along [010] weigh each state by its projections on the atoms' spheres, which favour d orbitals.", "layers": 24, "spacings_of_the_top_layers_in_the_bulk_and_here_A": [[1.288, 1.247], [1.288, 1.267], [1.324, 1.293]], "percent_of_the_conductance_by_layer_from_the_top": [["Si", 5.4], ["W", 16.5], ["Si", 0.5], ["Si", 1.2], ["W", 8.2], ["Si", 0.7], ["Si", 0.7], ["W", 7.3], ["Si", 0.6], ["Si", 0.8], ["W", 7.4], ["Si", 0.7], ["Si", 0.7], ["W", 7.4], ["Si", 0.8], ["Si", 0.6], ["W", 7.3], ["Si", 0.7], ["Si", 0.7], ["W", 8.2], ["Si", 1.2], ["Si", 0.5], ["W", 16.5], ["Si", 5.4]], "surface_states": {"about": "States with over three quarters of their weight within 5 Å of the outermost atoms. We haven't tested which of them are topological.", "percent_of_the_conductance": 35, "percent_of_the_atoms_that_lie_there": 33}}, "structure_in_r²SCAN": {"repeat_A": [[3.2138, 0.0, 0.0], [0.0, 3.2138, 0.0]], "currents'_directions": {"[010]": [1.0, 0.0, 0.0], "[110]": [0.707, -0.707, 0.0]}, "atoms_A": [["Si", 1.607, 1.607, 7.569], ["W", 0.0, 0.0, 8.816], ["Si", 1.607, 1.607, 10.082], ["Si", 0.0, 0.0, 11.375], ["W", 1.607, 1.607, 12.686], ["Si", 0.0, 0.0, 13.967], ["Si", 1.607, 1.607, 15.299], ["W", 0.0, 0.0, 16.593], ["Si", 1.607, 1.607, 17.879], ["Si", 0.0, 0.0, 19.206], ["W", 1.607, 1.607, 20.497], ["Si", 0.0, 0.0, 21.786], ["Si", 1.607, 1.607, 23.114], ["W", 0.0, 0.0, 24.403], ["Si", 1.607, 1.607, 25.694], ["Si", 0.0, 0.0, 27.021], ["W", 1.607, 1.607, 28.307], ["Si", 0.0, 0.0, 29.601], ["Si", 1.607, 1.607, 30.933], ["W", 0.0, 0.0, 32.214], ["Si", 1.607, 1.607, 33.525], ["Si", 0.0, 0.0, 34.818], ["W", 1.607, 1.607, 36.084], ["Si", 0.0, 0.0, 37.331]]}, "run_times": ["r²SCAN relaxation of a bulk crystal, in VASP, 2 runs (3 atoms): 59 to 133 s each on 16 vCPUs (AMD EPYC, Intel Xeon).", "r²SCAN bands of a bulk crystal, in VASP (3 atoms): 1,541 s on 32 vCPUs (Intel Xeon).", "PBEsol relaxation of a bulk crystal, in VASP, 2 runs (3 atoms): 16 to 63 s each on 16 vCPUs (AMD EPYC, Intel Xeon).", "PBEsol bands of a bulk crystal, in VASP (3 atoms): 377 s on 32 vCPUs (Intel Xeon).", "RPBE relaxation of a bulk crystal, in VASP, 2 runs (3 atoms): 25 to 100 s each on 16 vCPUs (AMD EPYC, Intel Xeon).", "RPBE bands of a bulk crystal, in VASP (3 atoms): 729 s on 32 vCPUs (AMD EPYC).", "PBEsol bands with spin–orbit coupling of a bulk crystal, in VASP (3 atoms): 2,118 s on 32 vCPUs (Intel Xeon).", "PBEsol relaxation of a film, in VASP, 2 runs (24 atoms): 523 to 1,327 s each on 16 vCPUs (AMD EPYC, Intel Xeon).", "r²SCAN relaxation of a film, in VASP (24 atoms): 1,326 s on 16 vCPUs (AMD EPYC).", "r²SCAN single point of a film, in VASP, 2 runs (24 atoms): 2,571 to 20,619 s each on 16 vCPUs (AMD EPYC).", "r²SCAN bands of a film, in VASP (24 atoms): 6,990 s on 16 vCPUs (AMD EPYC).", "r²SCAN single point of a bulk crystal, in VASP (3 atoms): 117 s on 16 vCPUs (AMD EPYC).", "PBEsol bands of a film, in VASP (24 atoms): 3,779 s on 16 vCPUs (AMD EPYC).", "PBEsol single point of a bulk crystal, in VASP (3 atoms): 54 s on 16 vCPUs (AMD EPYC).", "RPBE bands of a film, in VASP (24 atoms): 3,472 s on 16 vCPUs (AMD EPYC).", "RPBE single point of a bulk crystal, in VASP (3 atoms): 61 s on 16 vCPUs (Intel Xeon).", "PBEsol bands with spin–orbit coupling of a film, in VASP (24 atoms): 25,647 s on 16 vCPUs (AMD EPYC)."]}